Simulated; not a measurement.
{"formula": "C14H13N3O4S", "space_group": "P-1", "property": "effective masses", "method": {"name": "r²SCAN+rVV10 without spin–orbit coupling or phonons, as the bare bands' conductivity masses, averaged over each edge's carriers at 300 K", "program": "The DFT code and BoltzTraP2 26.3.1"}, "notes": ["A carrier's mass is the harmonic mean over directions.", "The distance to the next band is the least at one k-point, among the states within 0.1 eV of the edge.", "A density-of-states mass gives the effective density of states at 300 K, and can lie under the conductivity mass where a band isn't parabolic.", "Values are capped at 50 mₑ. A heavier mass is only rough, and the interpolation's noise can make it far too light.", "Coordinates of k are in the reciprocal axes of the conventional cell."], "caution": "The crystal's structure or ground state is in some doubt; see the notes after the results.", "structure": {"cell": {"a": 5.517, "b": 10.315, "c": 11.818, "alpha": 94.71, "beta": 93.8, "gamma": 98.72}, "sites": [["C", "2i", 0.0021, 0.3185, 0.0457], ["C", "2i", 0.0623, 0.8565, 0.8335], ["C", "2i", 0.1287, 0.7418, 0.8715], ["C", "2i", 0.1317, 0.0887, 0.1226], ["C", "2i", 0.2009, 0.2679, 0.0017], ["C", "2i", 0.247, 0.4245, 0.5707], ["C", "2i", 0.2619, 0.1517, 0.0409], ["C", "2i", 0.2638, 0.1919, 0.5089], ["C", "2i", 0.3413, 0.3356, 0.9136], ["C", "2i", 0.3395, 0.545, 0.6294], ["C", "2i", 0.3225, 0.5466, 0.2889], ["C", "2i", 0.3684, 0.3147, 0.5759], ["C", "2i", 0.4171, 0.6675, 0.3493], ["C", "2i", 0.4407, 0.4392, 0.3014], ["H", "2i", 0.052, 0.5935, 0.9858], ["H", "2i", 0.0885, -0.0036, 0.3792], ["H", "2i", 0.0771, 0.4113, 0.5168], ["H", "2i", 0.1799, -0.0016, 0.1522], ["H", "2i", 0.1554, 0.5388, 0.2338], ["H", "2i", 0.2812, 0.7014, 0.837], ["H", "2i", 0.2442, 0.6287, 0.6211], ["H", "2i", 0.248, 0.3042, 0.8292], ["H", "2i", 0.3432, 0.1037, 0.5207], ["H", "2i", 0.3541, 0.4425, 0.9276], ["H", "2i", 0.4136, 0.1105, 0.0061], ["H", "2i", 0.3638, 0.3437, 0.258], ["H", "2i", 0.5261, 0.3104, 0.912], ["O", "2i", 0.1674, 0.7706, 0.2349], ["O", "2i", 0.2923, 0.0713, 0.7608], ["O", "2i", 0.2927, 0.8668, 0.4025], ["O", "2i", 0.4029, 0.8542, 0.6922], ["N", "2i", 0.0165, 0.929, 0.6175], ["N", "2i", 0.0781, 0.1906, 0.4368], ["N", "2i", 0.284, 0.7754, 0.3274], ["S", "2i", 0.2226, 0.9328, 0.7269]], "relaxed_in": "r²SCAN+rVV10", "starting_structure": "a measured one from the Crystallography Open Database"}, "values": {"electron_mass_mₑ": 11, "electron_masses_by_direction_mₑ": {"at 8° from a": 5.1, "at 11° from the normal to the ac plane": 21, "at 2° from the normal to the ab plane": "over 50"}, "electron_density_of_states_mass_mₑ": 6.9, "effective_density_of_conduction_states_at_300_K_per_cm3": 4.6e+20, "conduction_bottom_at": "Γ", "distance_to_the_next_conduction_band_eV": 0.11, "hole_mass_mₑ": 4.7, "hole_masses_by_direction_mₑ": {"at 2° from [110]": 2.1, "at 4° from the normal to the ab plane": 7.3, "at 22° from a": 30}, "hole_density_of_states_mass_mₑ": 5.6, "effective_density_of_valence_states_at_300_K_per_cm3": 3.3e+20, "valence_top_at": "zone-boundary point k = (0.5, 0, 0)", "distance_to_the_next_valence_band_eV": 0.09}, "ground_state": {"method": "r²SCAN+rVV10", "program": "dft", "energy_above_hull_meV_per_atom": 359, "magnetic_order": "none"}, "notes_on_the_results": {"notes": ["Electrons, whose edge lies at Γ: 5.10 mₑ at 8° from a, 20.7 at 11° from the normal to the ac plane and 58 at 2° from the normal to the ab plane, with a harmonic mean of 11.5. Their density-of-states mass, with all bands and valleys, is 6.91 mₑ. At the edge's own wavevector, the next band lies 0.19 eV higher. Among the states within 0.1 eV of the edge, that vertical distance falls to about 0.11 eV.", "The remaining notes are on the crystal's structure and ground state.", "Its volume ends 8% smaller than in the measured structure from which it began. The calculation leaves out thermal and zero-point expansion.", "In our tests on crystals of molecules, so narrow a gap in r²SCAN+rVV10 was typically 25 to 40% narrower than HSE06's, which may itself be too narrow."], "on_the_method": {"known_error": "We have no test on crystals of molecules or on bands as narrow as its electrons' and holes', whose masses depend strongly on the functional, and whose real carriers often hop as small polarons."}}, "run_times": {"this_property": ["r²SCAN+rVV10 single point with band energies, 5 runs (70 atoms, 16 k-points): from 20 s (bands at 43 k-points) to 70 s (bands at 320 k-points) on 16 vCPUs (AMD EPYC), summing to 3.9 min.", "BoltzTraP2, band interpolation and Boltzmann transport (70 atoms, 4 bands, 398 irreducible k-points): 4 s on 4 vCPUs (AMD EPYC).", "Together these used 63 vCPU-minutes."]}}